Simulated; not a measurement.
{"kind": "a ferroelectric domain wall's energy and its barrier to moving", "material": "Hf₀.₅Zr₀.₅O₂ (ordered, in planes that alternate along a)", "phase": "the polar orthorhombic phase (Pca2₁), with its long axis a, its polar and spacer layers of oxygen stacked along b, and its polar axis c. Its non-polar parent is taken as the cubic fluorite", "condition": "on its own relaxed lattice", "wall": "head-to-tail 90° wall on (011), a twin that exchanges b and c, by the operation (a,c,−b)", "domains": "B is A under the operation (a,c,−b) about a cation's site of the cubic fluorite. The tetragonal pattern is the oxygen columns' alternating shift along a.", "route": "As the wall moves, each oxygen stays within its own tetrahedron of cations.", "method": "Plane-wave PAW DFT at 0 K, with no applied field and no zero-point energy, in our DFT code, whose builds are named with the runs below. The main method is r²SCAN+rVV10, on whose forces the structures were relaxed. The periodic cell has 180 sites and two walls, and is 54 Å long. Its first two vectors are the single domain's, and its third was free. The two domains were joined at a plane and relaxed, from 1 start. The learned potential PET-MAD then relaxed 15 shaken or shifted copies of one wall, and DFT tried 1 of the other forms that it found. The step is a climbing elastic band of 9 images, on which one wall moves by 3.57 Å to its next like place, everywhere at once. PET-MAD relaxed 6 starting paths, and DFT 1 of them, with steps that the potential proposed. For those starts and steps, a rough term for long-range electric fields was added to the potential. All that was done again in r²SCAN and PBEsol, each from its own relaxed crystal. The values in LDA and HSE06 are single points on the main method's structures, stretched to each one's own lattice, which tend to agree better than separate relaxations would. Our DFT code's energies are on a 3×4×1 k-mesh through Γ, where the relaxations had it shifted, at a cutoff of 540 eV (510 in HSE06). Its search for lower electronic states was on for each of those points, which were closed shells, without spin. A real wall moves far more easily, by small nuclei and with the help of heat.", "numerical_checks": "In a few early wurtzites and PbTiO₃, VASP's wall energies and barriers on the same structures lay within 3% of these. In 19 walls a search three times as wide changed no energy by over 0.1%, and lowered no barrier by over 3.4 mJ/m² (7%). In short cells of 17 wurtzites and PbTiO₃ the RPA's wall energies lay 3 to 14% over r²SCAN's, and its barriers within 9%. In AgI, CuI and CuBr its energies were 25 to 290% higher, and its barriers up to 41%. In nine fluorites its energies lay within 3%, but for the Pbca wall's, which were about 10 mJ/m² (35 to 71%) lower, and its barriers were up to 54% higher. In longer cells GaN's values moved by under 1%, and the energy and barrier of PbTiO₃'s 90° wall by 1.5 and 11%.", "series": ["Domain walls in Hf₀.₅Zr₀.₅O₂ (ordered, in planes that alternate along a), on its own relaxed lattice, changing the wall", "The head-to-tail 90° wall on (011), a twin that exchanges b and c, by the operation (a,c,−b), moving so that each oxygen stays within its own tetrahedron of cations, in crystals of the fluorite family on their own lattices, changing the crystal"], "lab_check": "No measured wall energy, barrier or binding energy was found for HfO₂ or ZrO₂, so these values are unchecked. Of the first twelve 180° walls calculated in Hf₀.₅Zr₀.₅O₂, the main method's lowest is the one that is locally Pbca, which is the one that has been imaged (PMC8814215). That is a weak test, since earlier calculations agree. A preprint's line scans find more La at two of HfO₂'s walls than in the domains (arXiv:2603.15041), and our mark, set beforehand, was that La paired with a vacancy binds by over 0.05 eV at more than half of the walls. It does so at four of the six that were calculated, one of them by only 0.07 eV, and the other two give no binding, since the vacancy hops. That too is weak, as it tests only a sign, and our rule for telling a hop was settled after those runs.", "wall_energy_mJ_per_m2": {"r²SCAN+rVV10": 612.2, "r²SCAN": 593.0, "PBEsol": 563.4, "LDA": 588.5, "HSE06": 576.2}, "barrier_to_one_step_mJ_per_m2": {"r²SCAN+rVV10": 102.8, "r²SCAN": 96.6, "PBEsol": 95.3, "LDA": 95.9, "HSE06": 90.9}, "agreement": "The methods agree on the sign of the wall's energy, and span 8% of the largest value. The methods agree on the sign of the barrier, and span 12% of the largest value.", "frame": "The wall lies in the xy plane, with the domain A above it and B below, and a step moves it upwards, so that B grows. From the non-polar parent, A's cations are shifted against its anions towards +x, and B's towards −x, and at a 90° wall both towards +z as well. A row is a line of atoms along x.", "in_r²SCAN+rVV10": {"single_domain": {"lattice_Å": {"a": 5.251, "b": 5.039, "c": 5.063}, "change_of_polarisation_as_the_wall_passes_by_Berry_phases_µC_per_cm2": 76.5}, "expansion_across_the_wall_pm": 6, "offset_of_A's_cation_lattice_from_B's_along_x_and_y_pm": [31, 9], "rows_across_the_wall": {"columns": "element, height above the wall (Å), shift along x (Å) from the middle of its four cations in the cubic parent", "rows": ["O -7.3 0.009", "O -7.3 0.391", "O -5.5 0.009", "O -5.5 0.418", "O -3.7 0.003", "O -3.7 0.412", "O -2.0 -0.038", "O -2.0 0.332", "O -0.2 -0.240", "O -0.2 0.078", "O 1.6 -0.320", "O 1.6 -0.005", "O 3.4 -0.318", "O 3.4 -0.017", "O 5.2 -0.375", "O 5.2 -0.004", "O 7.0 -0.379", "O 7.0 -0.008", "O 8.8 -0.404", "O 8.8 -0.005"]}, "bonds_and_charges": {"about": "An ion's neighbours are the counter-ions within 1.27 times the mean of its three shortest bonds.", "in_a_domain": {"Hf": {"ions_by_number_of_neighbours": {"7": 2}, "shortest_mean_longest_bond_Å": [2.029, 2.144, 2.231], "least_and_most_Bader_charge": [2.73, 2.73]}, "O": {"least_and_most_Bader_charge": [-1.36, -1.34]}, "Zr": {"ions_by_number_of_neighbours": {"7": 2}, "shortest_mean_longest_bond_Å": [2.036, 2.159, 2.252], "least_and_most_Bader_charge": [2.69, 2.69]}}, "within_2.9_Å_of_the_wall": {"Hf": {"ions_by_number_of_neighbours": {"7": 3, "8": 1}, "shortest_mean_longest_bond_Å": [2.0, 2.168, 2.406], "least_and_most_Bader_charge": [2.72, 2.75]}, "O": {"least_and_most_Bader_charge": [-1.41, -1.32]}, "Zr": {"ions_by_number_of_neighbours": {"7": 2}, "shortest_mean_longest_bond_Å": [2.01, 2.162, 2.334], "least_and_most_Bader_charge": [2.69, 2.7]}}, "the_same_at_the_top_of_the_step": {"Zr": {"ions_by_number_of_neighbours": {"7": 3, "8": 1}, "shortest_mean_longest_bond_Å": [2.006, 2.183, 2.411], "least_and_most_Bader_charge": [2.69, 2.71]}, "O": {"least_and_most_Bader_charge": [-1.4, -1.3]}, "Hf": {"ions_by_number_of_neighbours": {"7": 3, "8": 1}, "shortest_mean_longest_bond_Å": [2.005, 2.178, 2.67], "least_and_most_Bader_charge": [2.72, 2.75]}}}, "step": {"wall's_area_in_the_cell_Å2": 37.5, "images'_energies_meV": [0, 48, 146, 125, 68, 57, 160, 241, 171, 40, 0], "share_of_the_step's_dipole_by_formal_charges": [0.0, 0.1, 0.27, 0.4, 0.47, 0.58, 0.68, 0.82, 0.91, 0.97, 1.0], "furthest_move": "O, by 1.40 Å", "field_that_would_tilt_every_image_below_the_start_to_first_order_MV_per_cm": 8.4}}, "in_r²SCAN": {"lattice_Å": {"a": 5.266, "b": 5.051, "c": 5.078}, "change_of_polarisation_as_the_wall_passes_by_Berry_phases_µC_per_cm2": 73.6}, "in_PBEsol": {"lattice_Å": {"a": 5.242, "b": 5.034, "c": 5.056}, "change_of_polarisation_as_the_wall_passes_by_Berry_phases_µC_per_cm2": 77.2}, "band_edges": {"about": "On the k-mesh, with the potentials lined up in the middles of the domains. The twins' steps in the potential leave a field in each domain, which moves the edges too.", "r²SCAN+rVV10": {"gap_of_a_single_domain_eV": 4.595, "gap_of_the_cell_with_walls_eV": 4.211, "shifts_of_its_valence_and_conduction_edges_eV": [0.06, -0.32], "rise_of_an_electron's_potential_energy_from_B_to_A_eV": 0.38}, "HSE06": {"gap_of_a_single_domain_eV": 5.721, "gap_of_the_cell_with_walls_eV": 5.324, "shifts_of_its_valence_and_conduction_edges_eV": [0.07, -0.33], "rise_of_an_electron's_potential_energy_from_B_to_A_eV": 0.41}}, "structure_in_r²SCAN+rVV10": {"about": "The atoms within 5.5 Å of the plane where the domains were joined, in Å.", "cell": [[7.143, 0.0, 0.0], [0.0, 5.251, 0.0], [3.588, 0.001, 53.692]], "atoms": ["Hf 3.070 0.120 -4.581", "Hf -0.375 -0.232 -4.424", "O 1.201 1.161 -4.628", "O 5.080 0.636 -5.140", "O 1.495 3.806 -4.370", "O 5.604 3.254 -4.630", "Zr 1.274 2.410 -2.779", "Zr 4.951 2.760 -2.640", "O 3.277 1.874 -3.357", "O -0.607 1.307 -2.812", "O 3.767 4.544 -2.883", "O -0.277 3.962 -2.555", "Hf -0.526 0.141 -0.968", "Hf 3.184 -0.239 -0.839", "O 4.879 1.368 -0.898", "O 1.438 0.675 -1.485", "O 5.047 3.978 -0.877", "O 2.010 3.274 -1.101", "Zr 5.275 2.818 0.887", "Zr 1.610 2.658 0.989", "O 6.916 1.317 0.798", "O 2.890 0.997 0.773", "O 7.107 3.930 0.616", "O 3.334 3.752 0.896", "Hf 3.387 0.145 2.641", "Hf 7.043 -0.012 2.634", "O 1.484 1.527 2.775", "O 4.734 1.855 2.567", "O 1.650 4.181 2.600", "O 5.197 4.581 2.148", "Zr 1.668 2.825 4.431", "Zr 5.163 2.504 4.545", "O 3.301 1.190 4.546", "O 6.484 0.791 4.378", "O 3.541 3.838 4.286", "O 6.847 3.424 3.864"]}, "run_times": ["r²SCAN+rVV10 relaxation of the unit cell in our DFT code, with starts or steps proposed by the learned potential PET-MAD, and its Berry phases (12 atoms): 67 s on 8 vCPUs (AMD EPYC).", "r²SCAN+rVV10 relaxations and elastic bands of a clean wall in our DFT code, with starts or steps proposed by the learned potential PET-MAD and a rough term for long-range fields (180 atoms): 7,656 s on 16 vCPUs (AMD EPYC).", "r²SCAN+rVV10 single points in our DFT code, with a search for lower electronic states (180 atoms): 2,877 s on 16 vCPUs (Intel Xeon).", "LDA relaxation of the unit cell in our DFT code, with starts or steps proposed by the learned potential PET-MAD, and its Berry phases (12 atoms): 161 s on 8 vCPUs (Intel Xeon).", "LDA single points in our DFT code, with a search for lower electronic states (180 atoms): 1,167 s on 16 vCPUs (Intel Xeon).", "HSE06 relaxation of the unit cell in our DFT code, with starts or steps proposed by the learned potential PET-MAD (12 atoms): 289 s on 8 vCPUs (Intel Xeon).", "HSE06 single points in our DFT code, with a search for lower electronic states (180 atoms): 192 s on one H100.", "r²SCAN relaxation of the unit cell in our DFT code, with starts or steps proposed by the learned potential PET-MAD, and its Berry phases (12 atoms): 382 s on 8 vCPUs (Intel Xeon).", "r²SCAN relaxations and elastic bands of a clean wall in our DFT code, with starts or steps proposed by the learned potential PET-MAD and a rough term for long-range fields (180 atoms): 6,495 s on 16 vCPUs (Intel Xeon).", "r²SCAN single points in our DFT code, with a search for lower electronic states (180 atoms): 1,669 s on 16 vCPUs (Intel Xeon).", "PBEsol relaxation of the unit cell in our DFT code, with starts or steps proposed by the learned potential PET-MAD, and its Berry phases (12 atoms): 91 s on 8 vCPUs (AMD EPYC).", "PBEsol relaxations and elastic bands of a clean wall in our DFT code, with starts or steps proposed by the learned potential PET-MAD and a rough term for long-range fields (180 atoms): 8,757 s on 16 vCPUs (AMD EPYC 9755).", "PBEsol single points in our DFT code, with a search for lower electronic states (180 atoms): 336 s on 16 vCPUs (AMD EPYC)."]}